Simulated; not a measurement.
{"formula": "ZnSnO3", "space_group": "R-3", "property": "point defect", "of": {"defect": "interstitial H"}, "method": {"name": "HSE06 supercell at one k-point, with the atoms held where r²SCAN left them after a search in PBEsol, and corrected for its size", "program": "VASP 6.6.1, with our DFT code for the band gap and the permittivities, and pydefect 0.10.1 for the correction", "known_error": "Hydrogen's levels were 0.09 eV from measured ones on average in eight semiconductors, though in wide gaps it came out deep where a shallow state is also seen."}, "notes": ["Charges from +1 to −1 were calculated, in a supercell of 80 atoms whose images lie 10.6 Å apart. There, at one mean-value k-point, away from Γ, VASP relaxed ten defect structures with PBEsol, and then, with r²SCAN, the best at each charge that the defect held. A relaxation stops, often at its first step in the second functional, once it is predicted to gain under 4 meV more in the first or 8 meV in the second, and that gain is counted. One that runs out of steps may have up to 50 meV left. The size correction (after Kumagai and Oba) uses a static permittivity of 11.8 to 17.7 by axis.", "Only its likeliest places were calculated, so a lower one may have been missed. Only the nearest neighbours are listed, so longer bonds may be left out.", "The remaining notes are on the crystal's structure and ground state.", "A real form can lie above another if it is made at high pressure or temperature. DFT can also misrank two forms, as r²SCAN puts rutile above anatase, and hcp Co above bcc.", "The gap of an oxide of Zn, Cd, In or tetravalent Sn in r²SCAN is often half the real one."], "caution": "Some of these results are doubtful; see the notes after them.", "structure": {"cell": {"a": 5.3, "c": 14.058}, "sites": [["Zn", "6c", 0, 0, 0.1351], ["Sn", "6c", 0, 0, 0.3503], ["O", "18f", 0.0074, 0.3061, 0.2519]], "relaxed_in": "r²SCAN", "starting_structure": "a calculated one from the Materials Project"}, "values": {"host_band_gap_eV": 3.35, "stable_charges": [1, 0], "transition_levels": [{"charges": "+1/0", "above_valence_band_eV": 3.34, "below_conduction_band_eV": 0.02, "kind": "shallow donor"}]}, "ground_state": {"method": "r²SCAN", "program": "our DFT code", "energy_above_hull_meV_per_atom": 55, "magnetic_order": "none"}, "notes_on_the_results": {"notes": ["VASP then ran HSE06 on two of the defect's structures and on the perfect cell, with the atoms held. Those are the states that were stable in r²SCAN or might become so, and the hybrid hasn't tested any other charge. The valence-band top is the perfect cell's highest level, moved by r²SCAN's step from its k-point to the true top, and the gap of 3.4 eV is HSE06's by our DFT code. These values leave out spin–orbit coupling, which hardly changes the ground state's gap.", "As the Fermi level rises through the gap, the defect's charge goes from +1 to 0. (+1/0) is shallow: no deeper state of its electron was found, and a hydrogen-like model with a calculated band mass of 0.23 free-electron masses binds it by roughly 0.017 eV. No negative state was found to be stable in the gap.", "Counting from the valence-band top, the study from r²SCAN's energies, in the same gap, has (+1/0) shallow, about 0.017 eV from the conduction-band bottom by a hydrogen-like model.", "At a charge of +1, it has 1 O at 1.00 Å.", "In HSE06 some of the charge is in a band at a charge of 0, so that state is left out.", "These further numbers aren't settled. A state at a charge of 0 isn't counted, since some of the charge is in a band. If it is counted, then by HSE06's own states, at +1 and 0, (+1/0) lies 0.87 eV inside the conduction band. The energy of so spread an electron depends on the cell. At its one k-point, the perfect crystal's lowest empty level lies 1.10 eV above the conduction-band bottom, and the electron gains up to 0.14 eV by exchange with itself.", "A shallow level's depth isn't the hybrid's own, since the model takes its mass and permittivity from the study in r²SCAN. HSE06 often makes so wide a gap too narrow, by a few tenths of an eV or, in the widest, by over 2 eV, so levels may lie further from one edge or both than is given, and one just inside the true gap may be missed.", "The remaining notes are on the crystal's structure and ground state.", "Another structure of this formula, one from the Materials Project in space group R3c, lies 23 meV per atom below the crystal."]}, "run_times": {"this_property": ["Our DFT code, r²SCAN single point (10 atoms, 98 k-points): 5 s on 4 vCPUs (AMD EPYC).", "Our DFT code, HSE06 single point with band energies (10 atoms, 98 k-points, bands at 1 k-point): 27 s on 16 vCPUs (AMD EPYC).", "Our DFT code, r²SCAN single point with band energies (10 atoms, 196 k-points, bands at 4 k-points): 8 s on 4 vCPUs (AMD EPYC).", "Our DFT code, r²SCAN DFPT Γ-point phonons, permittivity and Born charges with their ground state (10 atoms, 5×5×5 k-mesh, further k-points of its own for the field's response): 19 s on 16 vCPUs (AMD EPYC).", "pydefect, finite-size charge corrections, 11 runs: 2 to 3 s each on 4 vCPUs, summing to 23 s.", "Its runs, timed or not, include those on the perfect crystal, and the semilocal search for the defect's structures."]}}